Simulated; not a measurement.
{"formula": "CaMg(CO3)2", "space_group": "R-3", "property": "relaxed structure and ground state", "method": {"name": "r²SCAN", "program": "ABINIT 10.8.3", "in_general": "The crystal is relaxed with density functional theory in ABINIT, a plane-wave PAW code, using r²SCAN, a meta-GGA functional, with spin. DFT starts from a learned potential's guess (PET-MAD or PET-OMat) where that lies near the starting structure, and from the starting structure too where the guess goes far. A few collinear magnetic orders are tried wherever a moment survives, and the relaxation keeps the starting symmetry unless such an order lowers it. All this is at 0 K, for perfectly ordered crystals, without zero-point energy, spin–orbit coupling, a Hubbard U or long-range dispersion forces. ABINIT's PAW files are the JTH set, which was made with PBE.", "caveats": ["With this program's PAW files, the formation energies of some oxides, nitrides and fluorides lay 0.04 to 0.07 eV per atom from another program's in tests."]}, "values": {"volume_Å3_per_atom": 10.69, "density_g_per_cm3": 2.87, "formation_energy_eV_per_atom": -2.325, "band_gap_eV": 5.84, "least_direct_gap_eV": 6.22, "magnetic_order": "none"}, "structure": {"cell": {"a": 4.813, "c": 15.98}, "sites": [["Ca", "3a", 0, 0, 0], ["Mg", "3b", 0, 0, 0.5], ["C", "6c", 0, 0, 0.2427], ["O", "18f", 0.0337, 0.2823, 0.2437]], "relaxed_in": "r²SCAN", "starting_structure": "a measured one from the Crystallography Open Database", "before_relaxation": {"space_group": "R-3", "cell": {"a": 4.807, "c": 16.002}, "sites": [["Ca", "3a", 0, 0, 0], ["Mg", "3b", 0, 0, 0.5], ["C", "6c", 0, 0, 0.2429], ["O", "18f", 0.0354, 0.2834, 0.2439]]}}, "measured": ["Measured at 297 K: a = 4.807 Å and c = 16.002 Å (Reeder and Markgraf, American Mineralogist 71, 795, 1986; COD 9001004). The relaxed volume is 0.1% larger. In the measured cell, the relaxed fractional coordinates put every atom within 0.01 Å of its measured place."], "notes_on_the_results": {"notes": ["Relaxed CaMg(CO₃)₂: space group R-3, 10 atoms in the primitive cell, 10.69 Å³ per atom, 2.87 g/cm³", "Neighbours: Ca has 6 O at 2.38 Å [CaO₆ octahedron]. Mg has 6 O at 2.09 Å [MgO₆ octahedron]. C has 3 O at 1.29 Å. O has 1 C at 1.29 Å, 1 Mg at 2.09 Å and 1 Ca at 2.38 Å. The shortest Ca–Mg distance is 3.85 Å.", "Formation energy: −2.325 eV per atom, from fcc Ca (space group Fm-3m), hcp Mg (space group P6_3/mmc), graphite (space group P6_3/mmc) and O₂ molecules.", "Magnetism: no moments survive from a start with parallel spins.", "Band gap (r²SCAN): 5.84 eV, indirect, from a point near k = (0.47, 0.09, 0.11) to a point near k = (0, 0, 1.18). The least direct gap is 6.22 eV, at the zone-boundary point k = (0, 0.5, 1). Here k is in the reciprocal axes of the conventional cell."]}, "run_times": {"this_calculation": ["ABINIT, r²SCAN single point, 2 runs (10 atoms): 1.9 min (196 k-points) and 2.1 min (4×4×4 k-mesh, spin-polarised, light settings) on 16 vCPUs (AMD EPYC).", "The learned potential PET-OMat, finite-difference Hessian to precondition DFT's relaxation (10 atoms): 9 s on 4 vCPUs (Intel Xeon).", "ABINIT, r²SCAN relaxation (10 atoms, 4×4×4 k-mesh, 2 steps): 1.9 min on 16 vCPUs (AMD EPYC).", "ABINIT, r²SCAN single point with band energies (10 atoms, 98 k-points, bands at 225 k-points): 3.1 min on 16 vCPUs (AMD EPYC).", "Together these used 2.4 vCPU-hours."]}}